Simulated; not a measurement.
{"formula": "ZnBe2Te3", "space_group": "Cc", "property": "large polarons", "method": {"name": "r²SCAN, by Fröhlich's model and Feynman's solution of it, from the band masses, the Born charges and the vibrations at Γ", "program": "dft", "known_error": "In our tests on six simple semiconductors and halides, the electrons' coupling lay within 20% of the value that follows from measurements in five (listed by Devreese, arXiv:cond-mat/0004497) and was half of it in CuCl (whose measured phonon we took from memory), and holes, edges of d or f bands and compounds of Pb, Bi or Po weren't tested."}, "notes": ["Spin–orbit coupling is left out. Where an edge is made of the levels of Te, other than s levels, it can change that carrier's mass severalfold, and the other values change with the mass.", "Masses are in electron masses, at the polar phonons' energy from each band edge, and α is the Fröhlich coupling. The model leaves out short-range forces, which can trap a carrier whatever its α.", "Here k is in the reciprocal vectors of the cell that is given.", "The remaining notes are on the crystal's structure and ground state.", "The gap in r²SCAN is typically 20 to 30% too narrow, by our tests.", "With spin–orbit coupling a gap in r²SCAN is usually too narrow, so it needn't be nearer the real one than the gap without."], "values": {"electron_frohlich_coupling": 0.361, "electron_polaron_binding_meV": 14, "electron_polaron_mass_m_e": null, "hole_frohlich_coupling": 0.408, "hole_polaron_binding_meV": 16, "hole_polaron_mass_m_e": 0.49, "mean_longitudinal_polar_phonon_meV": 38}, "structure": {"cell": {"a": 7.108, "b": 12.336, "c": 7.1, "beta": 109.23}, "sites": [["Zn", "4a", 0, 0.0858, 0], ["Be", "4a", 0.0001, 0.4168, 0.0009], ["Be", "4a", 0.0013, 0.2538, 0.5014], ["Te", "4a", 0.1082, 0.4181, 0.3688], ["Te", "4a", 0.1328, 0.26, 0.8704], ["Te", "4a", 0.1368, 0.0931, 0.39]], "relaxed_in": "r²SCAN", "starting_structure": "a calculated one from the Alexandria database"}, "ground_state": {"method": "r²SCAN", "program": "dft", "energy_above_hull_meV_per_atom": 10, "magnetic_order": "none"}, "notes_on_the_results": {"notes": ["ε∞ is 7.22 and ε₀ is 9.07, and 1/ε∞ − 1/ε₀, as a mean over directions, is 0.0282. The longitudinal polar modes that screen most lie between 17 and 59 meV. One mean stands for them only roughly.", "Electrons, at a point near k = (0.17, 1, −0.17): the conductivity mass is 0.38, and α uses ⟨√m⟩² = 0.42. Summed over the polar modes, α is 0.36, and with a mean phonon of 38 meV the length √(ħ/2mω) is 15.4 Å. The polaron is bound by 13.8 meV, and its mass is 0.41. With the band's anisotropy, the coupling adds to the polaron's mass, to first order, as α = 0.43 would in a round band. By direction and band, the masses run from about 0.25 to 1.8 or more, so one mass stands for them only roughly. The conductivity mass and the polaron's mass are unsure, since they depend on how the band is interpolated and averaged between the calculated directions. So the polaron's mass counts as no value. Another valley at a point near k = (0.55, 0.35, −0.46), 0.07 eV further from the gap, is left out.", "Holes, at Γ: the conductivity mass is 0.45, and α uses ⟨√m⟩² = 0.54, over 3 bands. Summed over the polar modes, α is 0.41, and with a mean phonon of 38 meV the length √(ħ/2mω) is 13.7 Å. The polaron is bound by 15.6 meV, and its mass is 0.49. By direction and band, the masses run from about 0.13 to 2.6 or more, so one mass stands for them only roughly.", "Each band within 0.12 eV of an edge is calculated out to 0.4 Å⁻¹ from it, and interpolated smoothly between the calculated directions. The conductivity mass is from the carriers' mean squared speed in those bands, by Boltzmann's weights. Their kT is set to two fifths of the phonons' energy, so that a parabolic band's current would be carried at that energy.", "For the coupling and the range of masses, a band is taken as a parabola in each direction, which understates α and the polaron's mass where it flattens further out. Where it doesn't reach the phonons' energy, the parabola is fitted where it comes nearest to that, and is rough. In the coupling, a split-off band counts by its Boltzmann factor at 300 K, or is left out if it's over 0.04 eV away and flat in some direction. A polaron's mass is the conductivity mass times the factor that Feynman's whole solution gives for the ellipsoid that best fits its band."]}, "run_times": {"this_property": ["r²SCAN DFPT Γ-point phonons, permittivity and Born charges with their ground state (12 atoms, 60 k-points, 5×5×5 k-mesh for the density and further k-points of its own for the field's response): 2.0 min on 16 vCPUs (AMD EPYC).", "r²SCAN single point with band energies, 2 runs (12 atoms, 36 k-points): 12 s (bands at 105 k-points) and 24 s (bands at 197 k-points) on 16 vCPUs (AMD EPYC).", "r²SCAN single point with band energies, 7 runs (12 atoms, 36 k-points): from 12 s (bands at 8 k-points) to 2.3 min (bands at 169 k-points) on 4 vCPUs, summing to 4.0 min.", "Together these used 58 vCPU-minutes."]}}